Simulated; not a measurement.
{"material": "amorphous SiO₂/largely crystalline HfO₂ with an oxide layer of P", "family": "dipole layers between amorphous silica and largely crystalline hafnia", "design": {"dopant": "P", "codopant": null, "share": 50}, "added_cations_1e14_per_cm2": {"P": 7.26}, "method": "Learned potentials made this structure. NEP89 quenched the two films, and PET-MAD relaxed them, and then, with every mass set to 25 u, melted the middle of the stack at 5000 K, held it at 3200 K for 4.5 ps, cooled it to 1400 K in 9 ps and then to 100 K, and relaxed it. r²SCAN at 500 eV (PAW, Γ point, dipole correction) then relaxed it for up to 12 steps, towards 0.12 eV/Å. Atoms tagged 0 stayed where the potentials put them, and those tagged 2 moved as one body. The undoped stacks' and crystalline oxides' values were calculated beforehand in the DFT code, with the same PAW files. A threshold shift is the vacuum step of a blank, which is the same stack with a layer of HfO₂, less this stack's. In trials with P alone, no chain of bonds joined the silica to the hafnia in 3 of 16 cells. The shift of such a cell is that of two separate faces with the oxide between them, and not of a bonded gate stack.", "check_against_measurements": "This method missed its check: for six elements, differences between mean shifts were 0.32 V off, where 0.25 was allowed and predicting no change gives 0.44. That supports a large change's direction, and not its size. The other quantities are unchecked. No measured shift was compared for P.", "limits": "There is no silicon channel, gate metal or fixed charge, and the layer was put at the interface by hand. The potentials have no explicit long-range electrostatics. PET-MAD's energies favour large dipoles more than r²SCAN's do, so it probably exaggerates differences between layers. The slab's free faces can set its gap. The melt's height is fixed by an assumed volume for each oxide, which the added thickness mostly repeats.", "note": "This is one small glass. Its step scatters from glass to glass by 0.6 to 1.2 V, depending on the layer, so only the mean of many is a prediction. A state's shares are as the DFT code divides it among the atoms, and another division would give other shares.", "zero_of_the_shifts": "The blank only adds HfO₂ to HfO₂, which should shift nothing, yet its vacuum step lies 0.26 ± 0.05 V from that of the stack with no layer, for an unknown cause. So the zero of these shifts is unsure by about that much, and those from the blank were mostly more negative than the measured ones.", "threshold_shift_of_all_cells_V": {"mean": -0.386, "standard_error": 0.126, "cells": 123, "mean_from_the_stack_with_no_layer": -0.117}, "r2SCAN": {"vacuum_step_hafnia_less_silica_eV": -1.016, "slab_gap_eV": 3.985, "highest_filled_state_shares": {"O": 0.95, "Si": 0.0, "Hf": 0.05, "P": 0.0}, "lowest_empty_state_shares": {"O": 0.35, "Si": 0.0, "Hf": 0.64, "P": 0.0}, "threshold_shift_V": 0.066, "largest_force_left_eV_per_angstrom": 0.073, "dopants": {"P": {"effective_coordination_number": 3.74, "oxygen_bond_angstrom": 1.535, "share_of_its_oxygens_on_Si": 0.14, "share_of_its_oxygens_on_Hf": 0.62}}, "Si_O_Si_bridges": 46, "oxygens_on_one_Si": 4, "O_O_bonds": 0}, "structure_from_the_learned_potentials": {"cell_angstrom": [10.5, 10.5, 30.0], "elements": "O O O O Si O O Si O O O Si O O Si O O Si O O O O O O O O O O Si O Si O Si O O Si O Si O O O O Si O Si O O Si O O Si Si Si O O Si O O O O O Si Si O Si Si O Si Si Si O O O O O O O O O O Hf Hf Hf Hf Hf O Hf O O Hf Hf O O O O O O O O Hf O O O Hf Hf O Hf O O Hf Hf O Hf O O Hf O O O O O O Hf O O Hf Hf Hf O O Hf Hf Hf O Hf O O O O O O O O O O P P P O O O O O O O O O P O O P O O P O O P O P O O O", "tags": "0100001010110000100011001011011001110111011010101010100011111110001101102121212122212111221212222211221212211112222121111221121121112222111112211111111111111111111111111111", "positions_angstrom": [[1.927, 1.31, 7.472], [8.096, 6.954, 9.551], [3.949, 4.829, 5.701], [0.362, 1.265, 5.352], [1.901, 1.433, 5.84], [4.692, 8.739, 5.217], [8.999, 5.491, 11.636], [2.369, 4.428, 5.831], [1.204, 1.487, 11.845], [0.579, 6.617, 7.275], [0.82, 6.652, 11.944], [5.254, 5.764, 12.476], [9.398, 4.539, 7.052], [5.057, 4.369, 7.902], [8.849, 8.543, 5.897], [2.846, 0.21, 5.325], [0.848, 9.273, 11.93], [0.757, 1.27, 8.589], [10.086, 7.746, 5.176], [2.122, 8.178, 5.696], [9.32, 0.354, 11.616], [0.345, 4.406, 16.238], [7.41, 8.107, 5.264], [7.438, 3.297, 8.278], [5.314, 2.889, 9.891], [5.612, 6.641, 6.511], [4.872, 7.947, 9.399], [2.453, 7.98, 10.343], [5.364, 5.053, 6.471], [0.558, 3.993, 11.898], [4.38, 3.026, 11.196], [6.166, 9.104, 7.335], [8.04, 3.655, 6.8], [2.861, 3.416, 10.867], [10.044, 5.162, 9.3], [8.954, 8.215, 9.08], [9.86, 1.13, 7.784], [0.416, 0.194, 11.303], [4.374, 1.487, 11.715], [0.775, 2.625, 9.521], [2.357, 2.89, 5.278], [8.209, 9.51, 9.71], [8.578, 5.52, 10.082], [6.804, 4.389, 5.99], [1.346, 2.899, 11.043], [1.598, 4.3, 7.287], [4.45, 9.359, 11.575], [5.981, 8.136, 6.028], [6.687, 0.46, 11.337], [1.528, 5.65, 5.076], [5.12, 0.237, 10.997], [9.491, 1.085, 6.197], [6.18, 3.914, 9.04], [8.904, 10.156, 5.745], [3.611, 9.394, 7.523], [0.962, 7.053, 5.758], [7.024, 2.825, 16.252], [10.407, 8.022, 9.781], [7.07, 4.844, 10.041], [0.786, 0.09, 9.696], [5.028, 4.256, 12.026], [7.984, 10.034, 11.231], [4.0, 8.009, 10.774], [8.875, 8.168, 7.471], [4.966, 9.235, 8.414], [0.256, 5.11, 7.79], [4.238, 6.704, 11.673], [10.425, 5.378, 12.379], [3.306, 9.262, 5.924], [0.98, 7.948, 10.995], [5.038, 0.054, 9.368], [8.444, 2.309, 5.977], [2.589, 6.588, 24.861], [0.554, 2.865, 19.876], [2.585, 1.338, 24.864], [3.32, 2.858, 18.935], [6.087, 9.028, 24.92], [8.459, 8.504, 18.141], [4.334, 1.378, 22.91], [5.088, 1.573, 17.596], [9.587, 5.216, 23.39], [4.337, 2.631, 24.494], [0.838, 7.88, 24.492], [0.025, 3.729, 18.176], [7.836, 7.88, 24.492], [1.294, 8.075, 19.027], [0.852, 6.623, 20.706], [6.051, 6.543, 16.76], [7.836, 1.38, 22.909], [0.837, 2.63, 24.493], [2.969, 9.157, 19.619], [2.588, 9.028, 24.924], [5.89, 8.265, 14.068], [0.838, 4.102, 23.104], [0.833, 1.379, 22.908], [2.587, 3.779, 24.922], [9.586, 6.584, 24.862], [7.834, 6.63, 22.907], [0.179, 5.788, 18.788], [6.43, 7.814, 18.3], [6.085, 6.587, 24.862], [9.587, 3.776, 24.915], [2.678, 7.804, 21.093], [2.589, 10.466, 23.395], [4.754, 7.58, 15.61], [6.087, 1.338, 24.864], [6.087, 5.217, 23.391], [5.538, 3.961, 18.341], [9.658, 5.437, 21.278], [7.92, 6.37, 20.8], [0.674, 1.201, 20.799], [7.836, 9.353, 23.104], [6.087, 10.467, 23.394], [9.588, 9.024, 24.915], [6.088, 3.778, 24.919], [6.578, 0.566, 16.708], [4.335, 6.628, 22.905], [2.656, 10.179, 17.874], [6.04, 5.576, 21.224], [9.583, 0.133, 21.31], [2.515, 5.319, 21.105], [4.337, 4.101, 23.105], [4.336, 7.879, 24.492], [2.255, 0.048, 20.914], [5.827, 1.264, 14.939], [7.837, 2.631, 24.493], [8.473, 9.528, 20.061], [7.198, 4.667, 17.334], [4.337, 9.351, 23.105], [2.276, 0.503, 15.428], [10.257, 7.596, 17.885], [4.17, 6.39, 20.847], [9.588, 10.466, 23.392], [0.841, 9.353, 23.105], [2.587, 5.216, 23.392], [7.836, 4.103, 23.103], [6.978, 8.15, 20.309], [8.308, 7.498, 14.253], [4.709, 10.198, 19.706], [4.51, 7.538, 19.18], [9.576, 7.853, 20.466], [9.587, 1.334, 24.865], [0.836, 6.627, 22.907], [7.489, 6.073, 18.821], [8.632, 3.693, 18.274], [5.911, 0.548, 19.969], [6.164, 2.789, 14.924], [10.008, 5.462, 15.52], [8.676, 0.377, 16.716], [0.224, 1.789, 17.207], [6.779, 3.368, 13.739], [6.995, 0.228, 18.862], [0.461, 9.696, 16.779], [10.229, 5.362, 14.003], [5.785, 9.161, 16.797], [10.461, 6.853, 16.051], [6.648, 0.108, 21.204], [10.07, 0.446, 17.358], [8.534, 5.279, 15.904], [5.563, 2.062, 19.953], [2.256, 9.939, 16.416], [6.697, 6.51, 12.492], [2.778, 4.282, 14.064], [3.846, 4.806, 14.902], [7.621, 8.774, 12.217], [4.846, 5.835, 14.091], [7.199, 7.764, 13.343], [9.999, 0.136, 18.899], [4.739, 2.685, 18.622], [4.865, 3.676, 15.433], [3.586, 5.823, 16.02], [2.923, 8.585, 16.01]]}, "structure_after_r2SCAN": {"cell_angstrom": [10.5, 10.5, 30.0], "elements": "O O O O Si O O Si O O O Si O O Si O O Si O O O O O O O O O O Si O Si O Si O O Si O Si O O O O Si O Si O O Si O O Si Si Si O O Si O O O O O Si Si O Si Si O Si Si Si O O O O O O O O O O Hf Hf Hf Hf Hf O Hf O O Hf Hf O O O O O O O O Hf O O O Hf Hf O Hf O O Hf Hf O Hf O O Hf O O O O O O Hf O O Hf Hf Hf O O Hf Hf Hf O Hf O O O O O O O O O O P P P O O O O O O O O O P O O P O O P O O P O P O O O", "tags": "0100001010110000100011001011011001110111011010101010100011111110001101102121212122212111221212222211221212211112222121111221121121112222111112211111111111111111111111111111", "positions_angstrom": [[1.927, 1.31, 7.472], [8.161, 6.91, 9.566], [3.949, 4.829, 5.701], [0.362, 1.265, 5.352], [1.901, 1.433, 5.84], [4.692, 8.739, 5.217], [9.059, 5.386, 11.641], [2.369, 4.428, 5.831], [1.239, 1.42, 11.837], [0.579, 6.617, 7.275], [0.862, 6.604, 11.885], [5.361, 5.597, 12.462], [9.398, 4.539, 7.052], [5.057, 4.369, 7.902], [8.849, 8.543, 5.897], [2.846, 0.21, 5.325], [0.984, 9.212, 11.869], [0.757, 1.27, 8.589], [10.086, 7.746, 5.176], [2.122, 8.178, 5.696], [9.381, 0.21, 11.669], [0.613, 4.158, 16.119], [7.41, 8.107, 5.264], [7.438, 3.297, 8.278], [5.352, 2.831, 9.882], [5.612, 6.641, 6.511], [4.922, 7.896, 9.34], [2.543, 7.823, 10.314], [5.364, 5.053, 6.471], [0.666, 3.947, 11.862], [4.459, 2.889, 11.219], [6.166, 9.104, 7.335], [8.04, 3.655, 6.8], [2.948, 3.3, 10.888], [10.066, 5.123, 9.302], [9.003, 8.176, 9.074], [9.86, 1.13, 7.784], [0.466, 0.121, 11.289], [4.439, 1.357, 11.735], [0.818, 2.607, 9.526], [2.357, 2.89, 5.278], [8.257, 9.461, 9.713], [8.605, 5.465, 10.094], [6.804, 4.389, 5.99], [1.42, 2.823, 11.037], [1.598, 4.3, 7.287], [4.52, 9.19, 11.582], [5.981, 8.136, 6.028], [6.735, 0.3, 11.416], [1.528, 5.65, 5.076], [5.175, 0.092, 11.051], [9.491, 1.085, 6.197], [6.178, 3.899, 9.041], [8.904, 10.156, 5.745], [3.611, 9.394, 7.523], [0.962, 7.053, 5.758], [7.528, 2.51, 16.151], [10.479, 7.994, 9.735], [7.074, 4.822, 10.054], [0.79, 0.069, 9.673], [5.142, 4.061, 12.109], [8.046, 9.903, 11.258], [4.093, 7.859, 10.736], [8.875, 8.168, 7.471], [4.966, 9.235, 8.414], [0.256, 5.11, 7.79], [4.39, 6.52, 11.583], [10.51, 5.316, 12.334], [3.306, 9.262, 5.924], [1.062, 7.886, 10.938], [5.063, 0.003, 9.418], [8.444, 2.309, 5.977], [3.168, 6.266, 24.735], [0.964, 2.539, 19.771], [3.164, 1.017, 24.738], [3.727, 2.529, 18.858], [6.666, 8.706, 24.794], [8.886, 8.287, 18.046], [4.913, 1.056, 22.784], [5.534, 1.29, 17.522], [10.166, 4.895, 23.264], [4.916, 2.31, 24.368], [1.417, 7.558, 24.366], [0.455, 3.429, 18.068], [8.415, 7.559, 24.365], [1.842, 7.734, 18.956], [1.434, 6.268, 20.589], [6.445, 6.256, 16.706], [8.415, 1.059, 22.783], [1.416, 2.308, 24.366], [3.504, 8.822, 19.533], [3.166, 8.707, 24.797], [6.071, 8.058, 14.068], [1.417, 3.78, 22.978], [1.412, 1.058, 22.782], [3.166, 3.458, 24.795], [10.164, 6.263, 24.736], [8.413, 6.308, 22.781], [0.713, 5.45, 18.702], [6.929, 7.537, 18.203], [6.664, 6.265, 24.736], [10.166, 3.454, 24.789], [3.25, 7.477, 21.015], [3.168, 10.145, 23.269], [5.065, 7.28, 15.652], [6.666, 1.016, 24.738], [6.666, 4.895, 23.265], [5.96, 3.646, 18.334], [10.22, 5.158, 21.162], [8.463, 6.062, 20.667], [1.238, 0.887, 20.676], [8.415, 9.032, 22.978], [6.666, 10.145, 23.268], [10.166, 8.703, 24.789], [6.666, 3.457, 24.792], [7.02, 0.277, 16.613], [4.914, 6.306, 22.779], [3.059, 9.93, 17.862], [6.609, 5.26, 21.101], [10.184, -0.23, 21.187], [3.076, 4.985, 20.967], [4.916, 3.78, 22.978], [4.915, 7.557, 24.366], [2.836, -0.265, 20.813], [6.219, 1.015, 14.871], [8.416, 2.31, 24.366], [8.957, 9.265, 19.965], [7.567, 4.37, 17.252], [4.916, 9.03, 22.979], [2.816, 0.191, 15.392], [10.692, 7.31, 17.943], [4.73, 6.059, 20.728], [10.167, 10.145, 23.266], [1.42, 9.031, 22.979], [3.166, 4.894, 23.266], [8.415, 3.781, 22.977], [7.496, 7.841, 20.228], [8.503, 7.316, 14.169], [5.298, 9.808, 19.534], [5.018, 7.211, 19.073], [10.097, 7.531, 20.204], [10.166, 1.013, 24.738], [1.415, 6.306, 22.781], [8.022, 5.802, 18.677], [9.065, 3.441, 18.163], [6.413, 0.252, 19.854], [6.644, 2.513, 14.841], [10.267, 5.243, 15.471], [9.125, 0.074, 16.573], [0.654, 1.508, 17.083], [7.208, 3.056, 13.615], [7.528, 0.058, 18.756], [0.924, 9.429, 16.669], [10.498, 5.272, 13.956], [6.212, 8.892, 16.749], [10.693, 6.6, 16.081], [7.167, -0.185, 21.083], [10.505, 0.163, 17.233], [8.789, 5.013, 15.764], [5.944, 1.729, 19.906], [2.666, 9.662, 16.403], [6.816, 6.308, 12.498], [3.169, 3.775, 14.312], [4.22, 4.488, 15.012], [7.715, 8.574, 12.16], [4.929, 5.671, 14.076], [7.353, 7.57, 13.308], [10.455, -0.167, 18.767], [5.153, 2.363, 18.57], [5.473, 3.552, 15.435], [3.979, 5.463, 16.163], [3.28, 8.259, 16.062]]}, "run_times": ["melt and quench of 2 cells with the learned potential PET-MAD, 64 runs (172 atoms): 2,562 to 6,478 s each on 4 vCPUs (AMD EPYC, Intel Xeon).", "r²SCAN relaxation, 127 runs (172 atoms): 106 to 929 s each on 16 vCPUs (AMD EPYC, Intel Xeon).", "HSE06 single point, 4 runs (172 atoms): 365 to 768 s each on 16 vCPUs (AMD EPYC, Intel Xeon)."]}